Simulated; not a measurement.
{"what": "the Si 2p XPS line, atom by atom", "series": ["the Si 2p line in this stack, by the atom's bonds and depth, with typical atoms of the commonest and the most unlike bondings", "the Si 2p line of a film, from that of the Si beside it, by the film", "the Si 2p line of Si in each bonding at an interface, from that of the Si there, by the stack"], "stack": "SiO₂ on Si(111) (model 2)", "model": "The clean cell has 271 atoms and is 11.5 × 13.3 Å in the plane. It repeats 19 Å of Si and 11 Å of amorphous SiO₂, with no vacuum. In the plane the Si has r²SCAN's lattice constant (a = 5.444 Å). The film is one small, fully bonded network of about 2.3 g/cm³, which stands in for the glass. The channel's atoms with one, two and three bonds to O number 7, 0 and 4 at interface 1, and 10, 0 and 1 at interface 2. The cell is one of 48 networks that were annealed by switching bonds under a model of springs, with four H atoms on chosen sorts of site. The learned potential PET-MAD relaxed the lowest, and r²SCAN chose among eight for a low energy, a clean gap, a small field in the channel and a usual density. The cell was aged until 47 anneals and pushes with PET-MAD proposed nothing that r²SCAN put 0.01 eV lower. r²SCAN then relaxed its atoms and its period. A real interface has many local structures, and this is only one.", "method": "XPS binding energies by ΔSCF in VASP 6.6.1, with plane waves to 420 eV and PAW potentials, in the screened hybrid HSE06, the meta-GGA r²SCAN and the GGA PBEsol, each self-consistent. A binding energy is the total energy with one core electron taken from one atom, less the ground state's, with the atoms held. The valence electrons relax about the hole. The hole is spherical and has no spin, and the other core electrons are frozen, so there are no multiplets, spin–orbit splittings, satellites or widths. The structures were relaxed beforehand in our DFT code's HSE06. The runs have the one k-point (¼, ¼, ¼). The electron leaves the cell, and the hole's periodic images are removed by this study's own solution of Komsa and Pasquarello's model, with the layers' calculated optical permittivities. That leaves a lone hole at its nearest interface, with the thick layer on each side going on for ever, and with any layer of under 8.5 Å between them as it is. No layer has free carriers. The PAW files are H, O and Si_GW. VASP's warning from BRMIX comes once, as a charged cell's run starts from neutral atoms' densities, and is harmless there. Where mixing didn't settle, a run went on by direct minimisation, and any error from FEXCP is that first try's.", "known_errors": "Against measurements, this study's HSE06 values (r²SCAN's at metals) were off on average by 0.32 eV (28.4%) in 55 shifts of atoms at interfaces or defects (with the right sign in 50 of the 51 of 0.3 eV or more), 0.33 eV (12.1%) in 16 shifts between layers (with the right sign in 16 of the 16 of 0.3 eV or more) and 0.42 eV (42% of a typical shift of 1 eV) in 38 lines counted from another element's or from a metal's Fermi level. Our marks are 25% with nine right signs in ten for each of the first two groups, and 0.5 eV for the third. By those, the first misses. Without GeO₂'s values, whose miss led us to change Ge's PAW file, the first group was 0.29 eV (26.6%) off, and the first misses. 49 more measured values have no calculated one. A measured peak's assignment to a bonding is itself often inferred, and some were measured on another shell, as Ga's and Ge's 3d. Of the shifts in the first two groups, Si's 36 were 0.20 eV (10.8%) off. As a test of the frozen core, HSE06's shifts between gas molecules were set against all-electron ΔSCF in PySCF: Si 2p was, on average over 5 shifts, 0.26 eV (12%) too large. In r²SCAN, a cell of twice the area moved six shifts in three clean stacks by up to 0.04 eV (4% of a shift of 1 eV), and a 4 × 4 mesh of k-points by up to 0.01. A shift between two layers includes this model's interface dipole. Its error can only be judged from the band offsets, which have the functional's own error too. In our DFT code's HSE06 its barrier for holes from Si into amorphous SiO₂, as a mean over its interfaces, is 0.78 eV (17%) under the median of 4 laboratories' measurements.", "conventions": "A shift is positive where the binding energy is higher, and counts from a layer's mean line in the clean stack: Si 2p from that of the Si. A mean line is that of the layer's regular inner atoms, with their mean initial state and the mean screening of up to three of them. A shift's initial-state part is that of the core's Kohn–Sham level in the ground state, and its final-state part is the rest, which comes from how the hole is screened. Each binding energy is calculated as a difference from the same line in a gas, and put on an absolute scale by the measured Si 2p at 107.3 eV in SiH₄ (as given in Ozaki, arXiv:1607.05544, 2016). A shift uses no measured value. The valence edge of Si is its bulk's, at the layer's middle in the clean stack, in each functional's own bands, and a crystal's includes spin–orbit coupling. Its distance from this cell's last filled level is our DFT code's, with r²SCAN's for PBEsol. A measurement from the Fermi level is higher by that level's height over the edge. An IAO charge is an atom's charge in our DFT code's intrinsic atomic orbitals, in HSE06, without the hole. Atoms keep their numbers in the clean stack. A depth counts from the plane that divides two layers, which an interface's own atoms can lie on either side of. Both interfaces are Si(111) under SiO₂.", "mean_lines": [{"line": "Si 2p", "layer": "Si", "inner_atoms": 96, "of_which_a_hole_counts_in_the_mean": 1, "shift_eV": "the zero", "Si 2p binding energy from the valence edge of Si, eV": {"HSE06": 99.16, "r²SCAN": 99.3, "PBEsol": 99.62}, "standard_deviation_of_their_initial_state_shifts_in_PBEsol_eV": 0.06, "slope_of_the_layer's_initial_state_shifts_along_z_in_PBEsol_eV_per_nm": 0.0, "part of the line that is screening by the other layers, in the continuum model, eV": 0.02}, {"line": "Si 2p", "layer": "amorphous SiO₂", "inner_atoms": 18, "of_which_a_hole_counts_in_the_mean": 3, "shift_eV": {"HSE06": 4.01, "r²SCAN": 4.13, "PBEsol": 3.75}, "Si 2p binding energy from the valence edge of Si, eV": {"HSE06": 103.17, "r²SCAN": 103.43, "PBEsol": 103.37}, "standard_deviation_of_their_initial_state_shifts_in_PBEsol_eV": 0.16, "slope_of_the_layer's_initial_state_shifts_along_z_in_PBEsol_eV_per_nm": -0.19, "part of the line that is screening by the other layers, in the continuum model, eV": -0.22}], "atoms_with_a_hole": [{"atom": "Si78", "place": "8.6 Å into the Si from interface 1", "bonds_angstrom": {"Si93": 2.352, "Si66": 2.353, "Si85": 2.358, "Si86": 2.362}, "iao_charge": 0.0, "Si 2p shift, eV": {"HSE06": 0.0, "r²SCAN": 0.0, "PBEsol": 0.0}, "parts_of_PBEsol's_shift_eV": {"initial_state": 0.0, "final_state": 0.0}}, {"atom": "Si137", "place": "1.6 Å into the Si from interface 1", "bonds_angstrom": {"H145": 1.491, "Si131": 2.348, "Si122": 2.357, "Si123": 2.359}, "iao_charge": 0.11, "Si 2p shift, eV": {"HSE06": 0.11, "r²SCAN": 0.13, "PBEsol": 0.07}, "parts_of_PBEsol's_shift_eV": {"initial_state": -0.18, "final_state": 0.25}}, {"atom": "Si147", "place": "1.2 Å into the amorphous SiO₂ from interface 1", "bonds_angstrom": {"H148": 1.457, "O264": 1.614, "O207": 1.616, "O203": 1.621}, "iao_charge": 1.53, "Si 2p shift, eV": {"HSE06": 2.83, "r²SCAN": 2.94, "PBEsol": 2.59}, "parts_of_PBEsol's_shift_eV": {"initial_state": 0.77, "final_state": 1.82}}, {"atom": "Si173", "place": "1.4 Å into the amorphous SiO₂ from interface 1", "bonds_angstrom": {"O267": 1.608, "O215": 1.616, "O250": 1.62, "O194": 1.629}, "iao_charge": 1.81, "Si 2p shift, eV": {"HSE06": 3.47, "r²SCAN": 3.59, "PBEsol": 3.2}, "parts_of_PBEsol's_shift_eV": {"initial_state": 1.29, "final_state": 1.91}}, {"atom": "Si160", "place": "4.9 Å into the amorphous SiO₂ from interface 1", "bonds_angstrom": {"O197": 1.609, "O213": 1.61, "O237": 1.61, "O252": 1.617}, "iao_charge": 1.85, "Si 2p shift, eV": {"HSE06": 3.85, "r²SCAN": 3.97, "PBEsol": 3.59}, "parts_of_PBEsol's_shift_eV": {"initial_state": 1.29, "final_state": 2.3}}, {"atom": "Si180", "place": "5.6 Å into the amorphous SiO₂ from interface 1", "bonds_angstrom": {"O226": 1.602, "O241": 1.606, "O200": 1.613, "O271": 1.642}, "iao_charge": 1.85, "Si 2p shift, eV": {"HSE06": 4.04, "r²SCAN": 4.16, "PBEsol": 3.77}, "parts_of_PBEsol's_shift_eV": {"initial_state": 1.43, "final_state": 2.34}}, {"atom": "Si166", "place": "5.5 Å into the amorphous SiO₂ from interface 2", "bonds_angstrom": {"O217": 1.607, "O204": 1.629, "O191": 1.634, "O224": 1.637}, "iao_charge": 1.84, "Si 2p shift, eV": {"HSE06": 4.17, "r²SCAN": 4.29, "PBEsol": 3.9}, "parts_of_PBEsol's_shift_eV": {"initial_state": 1.55, "final_state": 2.35}}, {"atom": "Si156", "place": "1.3 Å into the amorphous SiO₂ from interface 2", "bonds_angstrom": {"O193": 1.617, "O248": 1.642, "O249": 1.644, "Si7": 2.315}, "iao_charge": 1.47, "Si 2p shift, eV": {"HSE06": 2.8, "r²SCAN": 2.88, "PBEsol": 2.58}, "parts_of_PBEsol's_shift_eV": {"initial_state": 1.29, "final_state": 1.29}}, {"atom": "Si11", "place": "0.9 Å into the Si from interface 2", "bonds_angstrom": {"O219": 1.66, "Si15": 2.349, "Si17": 2.35, "Si16": 2.379}, "iao_charge": 0.58, "Si 2p shift, eV": {"HSE06": 0.94, "r²SCAN": 0.95, "PBEsol": 0.83}, "parts_of_PBEsol's_shift_eV": {"initial_state": 0.5, "final_state": 0.33}}, {"atom": "Si18", "place": "1.7 Å into the Si from interface 2", "bonds_angstrom": {"Si5": 2.346, "Si2": 2.35, "Si30": 2.359, "Si1": 2.369}, "iao_charge": -0.09, "Si 2p shift, eV": {"HSE06": -0.16, "r²SCAN": -0.17, "PBEsol": -0.16}, "parts_of_PBEsol's_shift_eV": {"initial_state": -0.27, "final_state": 0.11}}], "agreement_of_the_functionals_on_those_shifts": {"margin": 0.1, "all methods": {"on_each_atom's_sign": {"agree": 8, "disagree": 0, "too_close_to_tell": 2}, "on_each_pair's_order": {"agree": 43, "disagree": 0, "too_close_to_tell": 2}}, "r²SCAN against HSE06": {"on_each_atom's_sign": {"agree": 9, "disagree": 0, "too_close_to_tell": 1}, "on_each_pair's_order": {"agree": 44, "disagree": 0, "too_close_to_tell": 1}, "mean_difference": 0.069, "mean_absolute_difference_as_percent_of_the_mean_size": 3.2, "mean_absolute_difference_in_changes_between_atoms_as_percent_of_their_mean_size": 3.1}, "PBEsol against HSE06": {"on_each_atom's_sign": {"agree": 8, "disagree": 0, "too_close_to_tell": 2}, "on_each_pair's_order": {"agree": 43, "disagree": 0, "too_close_to_tell": 2}, "mean_difference": -0.168, "mean_absolute_difference_as_percent_of_the_mean_size": 7.5, "mean_absolute_difference_in_changes_between_atoms_as_percent_of_their_mean_size": 6.3}}, "PBEsol's initial-state shifts of all the Si atoms, with no hole": [{"layer": "Si", "bonded_to": "three Si and one H", "atoms": 2, "mean_eV": -0.24, "range_eV": [-0.3, -0.18]}, {"layer": "Si", "bonded_to": "three O and one Si", "atoms": 5, "mean_eV": 1.15, "range_eV": [0.98, 1.29]}, {"layer": "Si", "bonded_to": "three Si and one O", "atoms": 17, "mean_eV": 0.5, "range_eV": [0.21, 0.74]}, {"layer": "Si", "bonded_to": "four Si", "atoms": 125, "mean_eV": -0.05, "range_eV": [-0.62, 0.19]}, {"layer": "amorphous SiO₂", "bonded_to": "three O and one H", "atoms": 1, "mean_eV": 0.77}, {"layer": "amorphous SiO₂", "bonded_to": "four O", "atoms": 33, "mean_eV": 1.38, "range_eV": [1.07, 1.76]}], "median minutes for one hole on 32 CPUs, with each functional starting from the last one's orbitals": {"PBEsol": 4.4, "r²SCAN": 5.7, "HSE06": 23.5}, "run_times": ["single points of the ground state in VASP, in PBEsol, then r²SCAN, then HSE06 (271 atoms): 2,353 s on 32 vCPUs (AMD EPYC).", "single points with a core hole in VASP, in PBEsol, then r²SCAN, then HSE06, 10 runs (271 atoms): 1,439 to 2,642 s each on 32 vCPUs (AMD EPYC, Intel Xeon)."]}